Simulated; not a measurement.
{"formula": "La2Rh3PtSn4", "space_group": "P-4m2", "property": "optical response and colour of a metal", "method": {"name": "r²SCAN", "program": "dft", "known_error": "In our tests on 21 metals, its reflectance near 633 nm missed the measured one by 4 percentage points in the median, but by 19 to 28 in copper, TiN and AuAl₂, and in an earlier test by 38 in VN."}, "notes": ["The spectrum is that of independent particles, without local fields or spin–orbit coupling. The free electrons' damping isn't calculated, but taken as 0.1 eV. The transitions between bands are smeared by 0.1 eV, and their lifetimes, which would smooth peaks and dips, are left out.", "A reflectance is a flat surface's at normal incidence, and the colour is that of its mirror reflection in daylight. They and ε are means over polarisations. The film is free-standing and has that mean ε, and the sunlight is AM1.5G. The sphere is far smaller than the wavelength, and a value for a range is a mean over photon energy.", "r²SCAN misplaces the f levels of La, so the transitions from or to them are unreliable.", "The lowest plasmon is taken as the first energy at which ε₁ rises through zero with an ε₂ under 2, or under 5 if that zero is sharp. The strongest peak of energy loss can lie far higher. Over 8 eV ε₁ often grazes zero, so the plasmon can be many eV wide, and another zero could have counted. Its energy hasn't been tested against measurement."], "values": {"unscreened_plasma_energy_of_free_electrons_eV": 4.05, "least_unscreened_plasma_energy_over_polarisations_eV": 2.63, "polarisation_of_plasmon_and_onset": "across c", "lowest_plasmon_eV": 13.55, "interband_onset_eV": null, "reflectance_percent": {"450 nm": 40, "550 nm": 48, "633 nm": 46, "650 nm": 46}, "permittivity_at_633_nm": {"ε1": -0.15, "ε2": 12}, "interband_ε2": {"0.5 eV": 79, "0.75 eV": 44, "1 eV": 27, "1.25 eV": 18, "1.5 eV": 11, "2 eV": 12, "3 eV": 8.2, "5 eV": 7.5}, "plasmonic_quality_−ε1/ε2_at_633_nm": 0.01, "colour_CIELAB": {"L*": 74, "a*": -4, "b*": 7, "C*": 8}, "sunlight_absorbed_by_an_opaque_piece_percent": 43, "daylight_through_a_10_nm_film_percent": 35, "width_of_hyperbolic_range_eV": 0.0, "absorption_of_a_small_sphere_in_water_um2_per_um3": {"400 to 700 nm": 23, "700 to 1350 nm": 8.1}, "mean_interband_ε2_from_800_to_2500_nm": 32}, "structure": {"cell": {"a": 4.567, "c": 10.589}, "sites": [["La", "2g", 0, 0.5, 0.2479], ["Rh", "1a", 0, 0, 0], ["Rh", "2g", 0, 0.5, 0.6278], ["Pt", "1b", 0.5, 0.5, 0], ["Sn", "1c", 0.5, 0.5, 0.5], ["Sn", "1d", 0, 0, 0.5], ["Sn", "2g", 0, 0.5, 0.8707]], "relaxed_in": "r²SCAN", "starting_structure": "a calculated one from the Alexandria database"}, "ground_state": {"method": "r²SCAN", "program": "dft", "energy_above_hull_meV_per_atom": 32, "magnetic_order": "none"}, "notes_on_the_results": {"notes": ["The free electrons' plasma energy is 4.05 eV (4.6 across c and 2.6 along c). The plasmon is given for light polarised across c, where the crystal conducts best. That polarisation's ε₁ first rises through zero at 2.77 eV, but with an ε₂ of 8.7 that is too damped to count as a plasmon. The lowest zero that is sharp, or has little loss, is the plasmon at 13.55 eV.", "For light polarised across c, the ε₂ of the transitions between bands is already over 1 at 0.3 eV, the lowest energy that is looked at, so no onset is given. A clear window, in which it stays under 1 just above the plasmon, is looked for only where the plasmon lies under 5 eV.", "At 633 nm, by axis, ε is −0.33 + 14i across c and 0.21 + 9.4i along c. Depending on the polarisation, it reflects 48% across c and 41% along c, a contrast of 7 points.", "The absorption of a small sphere of it in water has no strong, clear peak between 0.5 and 5 eV, but rises to 51 μm² per μm³ by 5 eV. The sphere's plasmon needs ε₁ near −3.5 and a small ε₂.", "From 4.86 eV to 5.66 eV, ε₁ is negative for one polarisation and positive for another, and that is the widest of several such stretches. But to count as hyperbolic it has to be larger in size than ε₂ in both, and no such range is 0.05 eV wide. Within that stretch it comes nearest at 5.38 eV, where ε is 1.3 + 8.3i across c and −1.1 + 7.3i along c."]}, "run_times": {"this_property": ["r²SCAN single point with independent-particle optics (10 atoms, 256 k-points, 128-point k-mesh for the optics, 185 bands, k·p interpolation between the k-points): 3.1 min on 4 vCPUs (Intel Xeon)."]}}